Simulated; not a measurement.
{"formula": "SrLaO2At", "space_group": "P2_1/m", "property": "relaxed structure and formation energy", "method": {"name": "r²SCAN+rVV10", "program": "our DFT code", "known_error": "On compounds with a large volume per atom in our tests, it missed measured formation enthalpies by 0.06 eV per atom and volumes by 1.7% on average."}, "notes": ["A learned potential took the relaxation's first steps, and DFT finished it. No distortion of lower symmetry was looked for, except any that an order of spins or orbitals brings, so the crystal may be unstable against one.", "The values with spin–orbit coupling rest on a further run, with no atom moved. All the others leave it out. In our tests on six compounds, our DFT code and VASP differed by 0.01 eV per atom on average in the coupling's effect on the formation energy.", "The hull is built from a list of measured and predicted phases of these elements, in the same method. Most of those were relaxed by a learned potential and then loosely by DFT, which in a few left the potential's cell as it was.", "A label such as O1 counts that element's sites, in the structure's order.", "Our list of phases has no other structure of this formula, so none was compared.", "Nearly all the compounds of At from which the hull is built are copies of like elements' compounds, so a missing competing phase is likelier than usual.", "Spin–orbit coupling, left out unless a result names it, is strong in At. In our r²SCAN tests it raised four astatides' formation energies by 0.2 eV per At atom, lowered KAtF₄'s by as much, and narrowed the astatides' gaps by up to 0.9 eV.", "Astatine has no stable isotope, so this crystal is radioactive.", "The gap in r²SCAN+rVV10 is typically 20 to 30% too narrow, by our tests.", "With spin–orbit coupling a gap in r²SCAN+rVV10 is usually too narrow, so it needn't be nearer the real one than the gap without."], "structure": {"cell": {"a": 7.493, "b": 4.369, "c": 8.384, "beta": 105.73}, "sites": [["Sr", "2e", 0.1476, 0.25, 0.4156], ["La", "2e", 0.1441, 0.25, 0.904], ["O", "2e", 0.9817, 0.25, 0.1083], ["O", "2e", 0.9955, 0.25, 0.6378], ["At", "2e", 0.5442, 0.25, 0.2606]], "relaxed_in": "r²SCAN+rVV10", "before_relaxation": {"source": "a guess, made by putting other elements into another crystal's structure, with its cell estimated from like compounds, by learned potentials and a fit to DFT's volumes", "space_group": "P2_1/m", "cell": {"a": 7.703, "b": 4.393, "c": 8.425, "beta": 105.25}, "sites": [["Sr", "2e", 0.1436, 0.25, 0.4144], ["La", "2e", 0.1406, 0.25, 0.9026], ["O", "2e", 0.9826, 0.25, 0.1075], ["O", "2e", 0.9963, 0.25, 0.6393], ["At", "2e", 0.5473, 0.25, 0.2674]]}}, "values": {"formation_energy_eV_per_atom": -3.014, "energy_above_hull_meV_per_atom": 0, "band_gap_eV": 3.62, "gap_is_direct": true, "least_direct_gap_eV": 3.62, "density_g_per_cm3": 5.89, "volume_Å3_per_atom": 26.41, "magnetic_order": "none", "formation_energy_with_spin_orbit_eV_per_atom": -2.969, "band_gap_with_spin_orbit_eV": 2.98, "least_direct_gap_with_spin_orbit_eV": 2.98, "dimensions_of_bonding": 3, "is_polar": false, "nearest_neighbours_Å": {"La–O": 2.21, "Sr–O": 2.42, "Sr–At": 3.55}, "neighbours": {"Sr": "4 O (2 at 2.42, 1 at 2.43 and 1 at 2.54 Å), 3 At (1 at 3.55 and 2 at 3.75 Å), 2 Sr at 3.66 Å and 2 La at 3.68 Å [1 more At at 4.35 Å]", "La": "4 O (1 at 2.21, 1 at 2.35 and 2 at 2.37 Å), 3 At (1 at 3.61 and 2 at 3.73 Å), 2 Sr at 3.68 Å and 2 La at 3.73 Å", "O1": "3 La (1 at 2.35 and 2 at 2.37 Å) and 1 Sr at 2.54 Å", "O2": "1 La at 2.21 Å and 3 Sr (2 at 2.42 and 1 at 2.43 Å)", "At": "3 Sr (1 at 3.55 and 2 at 3.75 Å) and 3 La (1 at 3.61 and 2 at 3.73 Å)"}, "lowest_mixture_of_other_formulas": [{"formula": "LaOAt", "space_group": "P4/nmm", "share_of_atoms": 0.6, "formation_energy_eV_per_atom": -2.97, "structure_is_by_analogy": true}, {"formula": "SrO", "space_group": "Fm-3m", "share_of_atoms": 0.4, "formation_energy_eV_per_atom": -3.043, "structure_is_from": "the Materials Project"}], "energy_above_that_mixture_meV_per_atom": -15}, "notes_on_the_results": {"notes": ["Through its 4 O, Sr shares edges with 2 Sr and 2 La, and corners with 2 Sr (Sr–O–Sr 129°) and 2 La. Through its 4 O, La shares edges with 2 Sr and 2 La, and corners with 2 Sr and 2 La (La–O–La 134°). That count leaves out At.", "The formation energy is relative to fcc Sr (ferromagnetic in r²SCAN+rVV10, unlike the real metal; the moments lower that metal by about 8 meV per Sr atom), double hcp La, O₂ molecules and solid At₂ (a calculated form, as the solid has never been made).", "The relaxed crystal is itself among the listed phases, one built by analogy with a form of SrLaO₂I.", "No moments survive from a start with parallel spins.", "The band gap is direct, at Γ."]}, "run_times": {"relaxation_and_ground_state": ["The learned potential PET-MAD, first guess at the structure, which DFT may not use (10 atoms): 15 s on 4 vCPUs (Intel Xeon).", "Our DFT code, r²SCAN+rVV10 single point, 3 runs (10 atoms): from 23 s (24 k-points) to 69 s (36 k-points, spin-polarised) on 4 vCPUs (Intel Xeon), summing to 2.2 min.", "Our DFT code, r²SCAN+rVV10 relaxation (10 atoms, 36 k-points, 10 steps): 54 s on 16 vCPUs (Intel Xeon).", "Our DFT code, r²SCAN+rVV10 single point with band energies (10 atoms, 36 k-points, bands at 96 k-points): 13 s on 16 vCPUs (Intel Xeon).", "Our DFT code, r²SCAN+rVV10 single point with band energies (10 atoms, 36 k-points, bands at 5 k-points): 20 s on 4 vCPUs (Intel Xeon).", "Our DFT code, r²SCAN+rVV10+SOC single point with band energies, 2 runs (10 atoms, 24 k-points): 45 s (bands at 12 k-points) and 2.5 min (with a search for the band edges over many further k-points) on 16 vCPUs (Intel Xeon).", "Together these used 81 vCPU-minutes."]}}